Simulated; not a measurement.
{"formula": "Sb2TeS5", "space_group": "Cmcm", "property": "phonon spectrum", "method": {"name": "harmonic phonons by finite displacements in r²SCAN+rVV10", "program": "Our DFT code for the forces and phonopy 4.13 for the dynamical matrices, with our own scripts for the force constants, their interpolation and the sums", "known_error": "In our tests of r²SCAN, 11 of 136 crystals with a measured structure had an imaginary mode, and in 7 crystals whose lowest mode was at 20i to 73i cm⁻¹, VASP's lay within 9 cm⁻¹ of it. Those tests had phonopy's usual interpolation, and not this one, which hasn't been tested against measurement. It's least sure for the softest sound waves, which it can make too stiff or too soft, above all in layers, chains or molecules."}, "notes": ["The force constants are from frozen waves at 6 distinct wavevectors, on a superlattice that is at least 10 Å across.", "The LO–TO splitting is from Born charges and ε∞ found by perturbation theory in our DFT code with r²SCAN.", "The optical frequencies at Γ are without the shift of the longitudinal modes.", "The zone's boundary is listed only where a wave doubles the cell.", "A negative frequency is an imaginary one.", "Wavevectors q are in the reciprocal axes of the conventional cell. After ≡ comes the shortest equivalent one.", "The values leave out spin–orbit coupling.", "The remaining notes are on the crystal's structure and ground state.", "Without spin–orbit coupling, a narrow gap in r²SCAN+rVV10 of a compound of Sb, Te, Hg or Tl can be too wide as well as too narrow."], "caution": "Some of these results are doubtful; see the notes after them.", "values": {"has_imaginary_modes": true, "most_imaginary_frequency_cm-1": -203, "most_imaginary_at": "q = (1, 0, 0) ≡ (0, 1, 0)", "highest_frequency_cm-1": 375, "optical_frequencies_at_gamma_cm-1": [-201, -200, -106, -104, -32, 8, 38, 40, 41, 54, 59, 66, 66, 74, 81, 86, 88, 88, 95, 98, 99, 107, 113, 120, 124, 134, 144, 160, 163, 169, 190, 201, 207, 245, 246, 252, 252, 306, 310, 313, 317, 331, 353, 358, 367], "highest_longitudinal_frequency_at_gamma_cm-1": 374, "frequencies_at_zone_boundary_cm-1": {"q = (1, 0, 0) ≡ (0, 1, 0)": [-203, -200, -104, -100, -18, -15, -13, 26, 34, 42, 43, 49, 55, 61, 61, 67, 68, 74, 74, 90, 91, 94, 99, 100, 106, 112, 122, 127, 135, 143, 153, 164, 170, 196, 201, 212, 248, 252, 252, 252, 302, 311, 312, 314, 342, 343, 359, 375], "q = (1, 0, 1/2) ≡ (0, 1, 1/2)": [-202, -202, -102, -102, 15, 15, 15, 15, 45, 45, 45, 45, 55, 55, 64, 64, 79, 79, 82, 82, 92, 92, 103, 103, 124, 124, 132, 132, 134, 134, 175, 175, 179, 179, 209, 209, 245, 245, 252, 252, 305, 305, 315, 315, 340, 340, 370, 370], "q = (0, 0, 1/2)": [-201, -201, -105, -105, 21, 21, 22, 22, 34, 34, 44, 44, 56, 56, 62, 62, 80, 80, 91, 91, 97, 97, 104, 104, 120, 120, 132, 132, 137, 137, 172, 172, 187, 187, 206, 206, 244, 244, 252, 252, 307, 307, 318, 318, 356, 356, 365, 365], "q = (1/2, 1/2, 1/2)": [20, 20, 37, 37, 53, 53, 63, 63, 73, 73, 79, 79, 85, 85, 89, 89, 117, 117, 134, 134, 137, 137, 144, 144, 156, 156, 182, 182, 190, 190, 199, 199, 209, 209, 243, 243, 271, 271, 272, 272, 311, 311, 316, 316, 339, 339, 358, 358], "q = (1/2, 1/2, 0)": [25, 28, 33, 34, 41, 53, 55, 61, 69, 77, 78, 80, 90, 94, 100, 101, 112, 116, 116, 120, 137, 138, 148, 149, 150, 153, 167, 170, 193, 193, 203, 204, 207, 211, 243, 245, 270, 271, 272, 272, 311, 312, 312, 315, 335, 343, 353, 361]}, "dispersion_cm-1": {"(ζ, 0, 0)": {"ζ = 0": [-200, -176, -106, -32, 0, 0, 0, 8, 38, 40, 41, 54, 59, 63, 66, 74, 81, 86, 88, 88, 95, 98, 99, 107, 113, 120, 124, 134, 144, 160, 163, 169, 190, 201, 207, 213, 245, 246, 252, 252, 306, 310, 313, 317, 331, 353, 358, 367], "ζ = 1/2*": [23, 30, 35, 35, 39, 54, 58, 66, 69, 76, 79, 82, 85, 95, 101, 103, 111, 115, 117, 120, 135, 140, 147, 148, 150, 155, 168, 169, 191, 195, 202, 204, 209, 210, 243, 245, 270, 271, 272, 272, 310, 310, 315, 318, 335, 342, 353, 360], "ζ = 1": [-203, -200, -104, -100, -18, -15, -13, 26, 34, 42, 43, 49, 55, 61, 61, 67, 68, 74, 74, 90, 91, 94, 99, 100, 106, 112, 122, 127, 135, 143, 153, 164, 170, 196, 201, 212, 248, 252, 252, 252, 302, 311, 312, 314, 342, 343, 359, 375]}, "(0, ζ, 0)": {"ζ = 0": [-201, -200, -106, -104, -32, 0, 0, 0, 8, 38, 40, 41, 54, 59, 65, 66, 75, 86, 88, 88, 88, 95, 98, 99, 107, 113, 120, 124, 134, 144, 160, 163, 169, 195, 201, 207, 245, 252, 252, 258, 306, 310, 313, 319, 331, 353, 358, 374], "ζ = 1/2*": [-202, -201, -105, -101, -26, -13, 8, 20, 31, 35, 42, 42, 55, 60, 66, 67, 72, 78, 86, 89, 89, 95, 98, 100, 106, 113, 121, 126, 134, 144, 156, 163, 170, 196, 201, 210, 247, 252, 252, 255, 305, 308, 315, 316, 335, 348, 359, 374], "ζ = 1": [-203, -200, -104, -100, -18, -15, -13, 26, 34, 42, 43, 49, 55, 61, 61, 67, 68, 74, 74, 90, 91, 94, 99, 100, 106, 112, 122, 127, 135, 143, 153, 164, 170, 196, 201, 212, 248, 252, 252, 252, 302, 311, 312, 314, 342, 343, 359, 375]}, "(0, 0, ζ)": {"ζ = 0": [-201, -200, -106, -104, 0, 0, 0, 8, 38, 39, 40, 41, 54, 59, 65, 74, 81, 86, 88, 88, 95, 98, 99, 107, 113, 115, 124, 134, 144, 155, 160, 163, 188, 190, 206, 207, 245, 246, 252, 252, 306, 310, 317, 318, 353, 358, 363, 367], "ζ = 1/4*": [-201, -200, -106, -104, 10, 12, 22, 23, 31, 35, 41, 44, 52, 60, 65, 70, 76, 85, 89, 93, 94, 98, 101, 106, 117, 118, 125, 132, 140, 149, 166, 167, 188, 188, 206, 207, 244, 245, 252, 252, 306, 309, 317, 318, 354, 358, 364, 366], "ζ = 1/2": [-201, -201, -105, -105, 21, 21, 22, 22, 34, 34, 44, 44, 56, 56, 62, 62, 80, 80, 91, 91, 97, 97, 104, 104, 120, 120, 132, 132, 137, 137, 172, 172, 187, 187, 206, 206, 244, 244, 252, 252, 307, 307, 318, 318, 356, 356, 365, 365]}}, "density_of_states": {"bin_width_cm-1": 20, "percent_of_modes": [2, 6, 6, 10, 10, 7, 8, 5, 5, 4, 4, 1, 6, 4, 0, 8, 3, 4, 2], "percent_imaginary": 4.9}, "mean_frequency_cm-1": null, "zero_point_energy_meV_per_atom": null, "vibrational_entropy_J_per_K_mol_atoms": null, "isochoric_heat_capacity_J_per_K_mol_atoms": null}, "structure": {"cell": {"a": 5.376, "b": 14.383, "c": 12.362}, "sites": [["Sb", "8f", 0, 0.1677, 0.0648], ["Te", "4c", 0, 0.8305, 0.25], ["S", "4c", 0, 0.289, 0.25], ["S", "8f", 0, 0.0589, 0.609], ["S", "8f", 0, 0.3082, 0.5488]], "relaxed_in": "r²SCAN+rVV10", "starting_structure": "a calculated one from the Alexandria database"}, "ground_state": {"method": "r²SCAN+rVV10", "program": "our DFT code", "energy_above_hull_meV_per_atom": 120, "magnetic_order": "none"}, "notes_on_the_results": {"notes": ["For the interpolation, each force constant, apart from the dipoles' part, which is summed by Ewald's method, is shared among its pair's periodic images, with weights that fall as the seventh power of their distance, and the shares are then adjusted to meet Born and Huang's conditions of rotational invariance and zero stress. That leaves the modes at the superlattice's own wavevectors as they were calculated.", "There are imaginary modes at 4 of the 6 wavevectors that were calculated. The lowest calculated mode is 203i cm⁻¹ at the zone-boundary point q = (1, 0, 0) ≡ (0, 1, 0). It has 76% of its kinetic energy on S and 23% on Te, and moves the atoms mostly along a. S moves furthest. So the crystal would distort at 0 K, unless zero-point motion prevents it. Heat can make such a structure stable, which harmonic phonons can't show.", "The sums over the modes don't count as values, since they need every mode to be real. With every imaginary mode, which is 4.9% of all, taken as a real one of the same size, the sums over the zone give a mean frequency of 160 cm⁻¹, a zero-point energy of 29.8 meV per atom, and at 298 K an entropy of 38.4 and a heat capacity of 23.4 J/(K·mol of atoms). The lowest gap in the spectrum runs from 276 to 302 cm⁻¹.", "The dispersion's lines are in the reciprocal axes of the conventional cell, and run from Γ up to the wave that doubles the primitive cell. A point with * is interpolated, which is least sure for the lowest branches, and can make a real mode imaginary, or an imaginary one real. At ζ = 0 the longitudinal modes have their shift for that direction."]}, "run_times": {"this_property": ["Our DFT code, r²SCAN+rVV10 single point, 66 runs: from 14 s (16 atoms, 128 k-points) to 2.3 min (32 atoms, 64 k-points) on 16 vCPUs (AMD EPYC), summing to 74 min.", "Our DFT code, r²SCAN DFPT permittivity and Born charges with their ground state (16 atoms, 80 k-points, 675-point k-mesh for the density and further k-points of its own for the field's response): 17 s on one H100 GPU.", "phonopy, phonon spectrum and thermal properties from given force constants (16 atoms): 6 s on 4 vCPUs (Intel Xeon).", "phonopy, phonon spectrum and thermal properties from given force constants (16 atoms): 45 s on 1 vCPU (Intel Xeon).", "phonopy, phonon density of states from given force constants (16 atoms): 10 s on 1 vCPU (Intel Xeon).", "phonopy, phonon dispersion from given force constants (16 atoms): 1 s on 1 vCPU (Intel Xeon).", "Together these used 20 vCPU-hours and 17 s of an H100."]}}